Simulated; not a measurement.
{"formula": "Zr5MnSb3", "space_group": "P-62m", "property": "altermagnetism and spin splitting", "method": {"name": "r²SCAN", "program": "dft", "known_error": "Its classing of a given order agreed with a second analysis for all 137 antiferromagnets in our tests, so it is as sure as the calculated order and structure."}, "notes": ["These values belong to the calculated collinear order, which may well not be the real one, and another order would have others.", "In the calculated order, spins are opposed in all of the Mn–Mn pairs at 2.50 Å and in none at 3.33 Å. The real crystal's pattern can be another.", "The values leave out spin–orbit coupling.", "The remaining notes are on the crystal's structure and ground state.", "r²SCAN can give a metal moments that are too large, or that the real one lacks, and can choose the wrong order."], "structure": {"cell": {"a": 8.689, "c": 5.826}, "sites": [["Zr", "3f", 0.2555, 0, 0], ["Zr", "3g", 0.7137, 0, 0.5], ["Zr", "4h", "1/3", "2/3", 0.2518], ["Mn", "2e", 0, 0, 0.2854], ["Sb", "3f", 0.6093, 0, 0], ["Sb", "3g", 0.3725, 0, 0.5]], "relaxed_in": "r²SCAN", "starting_structure": "a calculated one from the Materials Cloud three-dimensional crystals database, as copied in the data set Massive Atomic Diversity"}, "values": {"is_altermagnet": false, "largest_spin_moment_within_a_sphere_μB": 3.39, "best_other_order_less_best_altermagnet_meV_per_magnetic_atom": -76}, "ground_state": {"method": "r²SCAN", "program": "dft", "energy_above_hull_meV_per_atom": 56, "magnetic_order": "antiferromagnetic"}, "notes_on_the_results": {"notes": ["It isn't an altermagnet, since a translation takes one spin's atoms to the other's, which makes the two spins' bands the same at every k-point. Of the orders that were searched, the best altermagnet lies 76 meV per Mn higher. That compares the best order of each sort on the structure and k-points of the search's rougher runs, and so leaves out what each gains by relaxing.", "The remaining notes are on the crystal's structure and ground state.", "The crystal's relaxation began in space group P6_3/mcm with 18 atoms in the primitive cell, and didn't keep that symmetry.", "Against the structure on which the magnetic orders were first compared, the lowest one's relaxation shifts atoms by up to 0.21 Å."]}}